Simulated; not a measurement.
{"formula": "LaInO3", "space_group": "Pnma", "property": "an insulator's gap by self-consistent GW, with excitons in the screening", "method": {"name": "QSGW with the vertex, starting from the crystal as relaxed in r²SCAN", "program": "VASP 6.6.1; our DFT code", "as_run": ["QSGW with the vertex, by VASP on top of our DFT code's G₀W₀, on the structure that r²SCAN relaxed in our DFT code, without spin–orbit coupling or phonons. Starting from HSE06, the levels and orbitals are iterated in both G and the screening, first plainly and then with the attraction between electrons and holes in the screening."], "by_quantity": ["band gap, least direct gap: QSGW with the vertex"], "in_general": "Quasiparticle self-consistent GW, with a vertex that adds the attraction between electrons and holes to its screening, and so removes most of plain QSGW's excess. A like method missed measured gaps by 0.3 eV on average over 101 crystals (Großmann and colleagues, 2025). Spin–orbit coupling and phonons, which both narrow gaps, are left out. Our DFT code calculates the first step and VASP the further cycles. Our own scripts extrapolate the first step in plane waves and k-points, add the cycles' change, corrected for their coarse mesh, and interpolate onto denser bands.", "caveats": ["The vertex's step is from 4 k-points, with 80 filled bands and 31 empty ones. The numerical error is about ±0.46 eV, its largest part from the vertex's bands and cycles."]}, "notes": ["QSGW with the vertex, by VASP on top of our DFT code's G₀W₀, on the structure that r²SCAN relaxed in our DFT code, without spin–orbit coupling or phonons. Starting from HSE06, the levels and orbitals are iterated in both G and the screening, first plainly and then with the attraction between electrons and holes in the screening.", "The attraction between electrons and holes makes the electrons screen more strongly, and that is what narrows the gap."], "values": {"band_gap_by_QSGW_with_the_vertex_in_eV": 5.61, "least_direct_gap_by_QSGW_with_the_vertex_in_eV": 5.61}, "structure": {"cell": {"a": 5.95, "b": 8.251, "c": 5.735}, "sites": [["La", "4c", 0.0533, 0.25, 0.4845], ["In", "4a", 0, 0, 0], ["O", "4c", 0.4552, 0.25, 0.6129], ["O", "8d", 0.1983, 0.5597, 0.696]], "relaxed_in": "r²SCAN", "starting_structure": "a measured one from the Crystallography Open Database"}, "notes_on_the_results": {"notes": ["Band gap by QSGW with the vertex: 5.61 eV, direct, at Γ.", "Between the two edge states HSE06 gives a gap of 4.31 eV, one step of GW from it gives 5.13, QSGW gives 5.85 and QSGW with the vertex gives 5.61.", "Spin–orbit coupling changes r²SCAN's gap by under 0.02 eV, which isn't included."], "on_the_method": {"uncertainty_of_the_calculation": {"band gap": "0.46 eV"}}}, "run_times": {"this_calculation": ["Our DFT code, G₀W₀@HSE06 quasiparticle energies with their ground state (20 atoms, 8 k-points, 723 bands, 100 eV screening cutoff): 82 s on 4 vCPUs (AMD EPYC).", "Our DFT code, G₀W₀@HSE06 quasiparticle energies with their ground state (20 atoms, 3×3×3 k-mesh, 723 bands, 100 eV screening cutoff): 71 s on 16 vCPUs (AMD EPYC).", "Our DFT code, G₀W₀@r²SCAN quasiparticle energies with their ground state, 3 runs (20 atoms, 2 k-points): from 19 s (723 bands, 100 eV screening cutoff) to 50 s (1,455 bands, 165 eV screening cutoff) on 4 vCPUs (AMD EPYC), summing to 1.9 min.", "Our DFT code, G₀W₀@r²SCAN quasiparticle energies with their ground state (20 atoms, 2 k-points, 2,780 bands, 260 eV screening cutoff): 66 s on 16 vCPUs (AMD EPYC).", "Our DFT code, r²SCAN single point with band energies (20 atoms, 36 k-points, bands at 8 k-points): 12 s on 4 vCPUs (AMD EPYC).", "Our DFT code, r²SCAN+SOC single point with band energies (20 atoms, 36 k-points, with a search for the band edges over many further k-points): 24 s on 16 vCPUs (AMD EPYC)."]}}